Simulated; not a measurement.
{"formula": "C18H15Cl3PSb", "space_group": "P-1", "property": "refractive index and optical absorption", "method": {"name": "r²SCAN+rVV10 by independent particles, moved to HSE06's gap, without excitons, local fields, phonons or spin–orbit coupling", "program": "dft", "known_error": "In our tests on three crystals of molecules or rare-gas atoms the refractive index was 6 to 9% too high, partly because their relaxed cells are denser than the measured ones."}, "notes": ["If p, d or f levels of Sb form a band edge, spin–orbit coupling mixes them, which can brighten a weak or forbidden transition, though not one that parity forbids, and can shrink the spread between polarisations.", "The onsets rest on HSE06's gap, which is too narrow in such crystals, and leave out excitons, which lower a real edge and so take back much of that error, or reverse it. In our two tests, that gap lay 0.3 and 0.4 eV above the measured edge of absorption.", "Coordinates of k are in the reciprocal axes of the conventional cell.", "The remaining notes are on the crystal's structure and ground state.", "In a crystal of molecules, the gap in r²SCAN+rVV10 was typically 35 to 45% narrower than by G₀W₀ in our tests."], "structure": {"cell": {"a": 10.47, "b": 10.482, "c": 10.518, "alpha": 92.91, "beta": 115.64, "gamma": 114.56}, "sites": [["C", "2i", 0.0449, 0.1544, 0.1134], ["C", "2i", 0.0949, 0.2076, 0.6358], ["C", "2i", 0.1112, 0.2084, 0.0255], ["C", "2i", 0.146, 0.1684, 0.2591], ["C", "2i", 0.1616, 0.3565, 0.6497], ["C", "2i", 0.1696, 0.5526, 0.2607], ["C", "2i", 0.1897, 0.1398, 0.6597], ["C", "2i", 0.196, 0.6904, 0.2441], ["C", "2i", 0.2282, 0.5329, 0.4], ["C", "2i", 0.2776, 0.2757, 0.0828], ["C", "2i", 0.2795, 0.809, 0.3671], ["C", "2i", 0.3129, 0.2355, 0.3175], ["C", "2i", 0.314, 0.6521, 0.5238], ["C", "2i", 0.3244, 0.4382, 0.6871], ["C", "2i", 0.3381, 0.7905, 0.5071], ["C", "2i", 0.3511, 0.2205, 0.6961], ["C", "2i", 0.3794, 0.2898, 0.2294], ["C", "2i", 0.4189, 0.3699, 0.7101], ["Sb", "2i", 0.4093, 0.7818, 0.9279], ["P", "2i", 0.4068, 0.6316, 0.7052], ["H", "2i", 0.0311, 0.8549, 0.3934], ["H", "2i", 0.0333, 0.1978, 0.9118], ["H", "2i", 0.0852, 0.8983, 0.9321], ["H", "2i", 0.0952, 0.128, 0.3286], ["H", "2i", 0.0873, 0.4088, 0.6318], ["H", "2i", 0.1036, 0.4599, 0.1651], ["H", "2i", 0.1385, 0.0238, 0.6504], ["H", "2i", 0.1528, 0.7056, 0.1352], ["H", "2i", 0.2079, 0.4253, 0.4119], ["H", "2i", 0.3003, 0.9166, 0.3536], ["H", "2i", 0.3276, 0.3191, 0.0134], ["H", "2i", 0.3909, 0.2459, 0.4311], ["H", "2i", 0.4039, 0.883, 0.603], ["H", "2i", 0.4246, 0.1676, 0.7135], ["H", "2i", 0.4552, 0.5678, 0.2608], ["Cl", "2i", 0.1829, 0.7915, 0.7407], ["Cl", "2i", 0.2323, 0.5548, 0.9523], ["Cl", "2i", 0.3953, 0.9666, 0.1217]], "relaxed_in": "r²SCAN+rVV10", "starting_structure": "a measured one from the Crystallography Open Database"}, "values": {"refractive_index_at_long_wavelengths": 1.92, "electronic_permittivity": 3.68, "refractive_index_at_589_nm": 1.99, "refractive_index_at_589_nm_by_polarisation": {"at 24° from a": 1.94, "at 16° from c": 2.01, "at 32° from b": 2.03}, "birefringence_at_long_wavelengths": 0.078, "birefringence_at_589_nm": 0.086, "abbe_number": 16, "onset_of_direct_absorption_at_1_per_μm_eV": 3.86, "onset_above_band_gap_eV": 0.16, "onset_of_direct_absorption_at_10_per_μm_eV": 3.94, "direct_absorption_at_589_nm_per_μm": 0, "efficiency_of_an_ideal_solar_cell_0.5_μm_thick_by_direct_absorption_percent": 0.2}, "ground_state": {"method": "r²SCAN+rVV10", "program": "dft", "energy_above_hull_meV_per_atom": 150, "magnetic_order": "none"}, "notes_on_the_results": {"notes": ["Every transition is moved up by 0.63 eV, which makes the least direct gap 3.76 eV, as in HSE06. The band gap in HSE06 is 3.70 eV, and without phonons nothing is absorbed between the two.", "The transition across r²SCAN+rVV10's least direct gap, at a point near k = (0.14, 0.03, −0.4), is weak: its Kane energy 2|p|²/m is 0.03 eV, as a mean over polarisations. The first transition at that point whose mean Kane energy is 1 eV or more lies 0.21 eV higher.", "Some polarisation reaches 1 per μm at 3.81 eV, and at 4.14 eV all of them do, a spread of 0.33 eV. The first polarisation lies nearly perpendicular to the bc plane and the last at 39° from b, 75° apart.", "Up to 11 eV, the mean ε₂, smoothed by 0.1 eV, has peaks of 2.6 at 4.1 eV, 5.8 at 5.6 eV and 2.0 at 7.6 eV."]}, "run_times": {"this_property": ["HSE06 single point with band energies (76 atoms, 8 k-points, bands at 6 k-points): 54 s on 32 vCPUs (Intel Xeon).", "r²SCAN+rVV10 single point with independent-particle optics (76 atoms, 3×3×3 k-mesh, 332 bands, k·p interpolation between the k-points): 67 s on 16 vCPUs (Intel Xeon).", "r²SCAN+rVV10 single point with independent-particle optics (76 atoms, 3×3×3 k-mesh, 1 k-point for the optics, 112 empty bands): 66 s on 16 vCPUs (Intel Xeon).", "Together these used 64 vCPU-minutes."]}}